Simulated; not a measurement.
{"material": "amorphous SiO₂/largely crystalline HfO₂ with an oxide layer of 75% Rb and 25% Y", "family": "dipole layers between amorphous silica and largely crystalline hafnia", "design": {"dopant": "Rb", "codopant": "Y", "share": 25}, "added_cations_1e14_per_cm2": {"Rb": 5.44, "Y": 1.81}, "method": "Learned potentials made this structure. NEP89 quenched the two films, and PET-MAD relaxed them, and then, with every mass set to 25 u, melted the middle of the stack at 5000 K, held it at 3200 K for 4.5 ps, cooled it to 1400 K in 9 ps and then to 100 K, and relaxed it. r²SCAN at 500 eV (PAW, Γ point, dipole correction) then relaxed it for up to 12 steps, towards 0.12 eV/Å. Atoms tagged 0 stayed where the potentials put them, and those tagged 2 moved as one body. The undoped stacks' and crystalline oxides' values were calculated beforehand in the DFT code, with the same PAW files. A threshold shift is the vacuum step of a blank, which is the same stack with a layer of HfO₂, less this stack's.", "check_against_measurements": "This method missed its check: for six elements, differences between mean shifts were 0.32 V off, where 0.25 was allowed and predicting no change gives 0.44. That supports a large change's direction, and not its size. The other quantities are unchecked. No measured shift was compared for Rb. Measured with Y alone, in other stacks: −0.14 V for 0.1 nm of its oxide, and −0.22 V for 0.7 nm (Zheng et al., IEEE Transactions on Electron Devices, 2022).", "limits": "There is no silicon channel, gate metal or fixed charge, and the layer was put at the interface by hand. The potentials have no explicit long-range electrostatics. PET-MAD's energies favour large dipoles more than r²SCAN's do, so it probably exaggerates differences between layers. The slab's free faces can set its gap. The melt's height is fixed by an assumed volume for each oxide, which the added thickness mostly repeats.", "note": "This is one small glass. Its step scatters from glass to glass by 0.6 to 1.2 V, depending on the layer, so only the mean of many is a prediction. A state's shares are as the DFT code divides it among the atoms, and another division would give other shares.", "zero_of_the_shifts": "The blank only adds HfO₂ to HfO₂, which should shift nothing, yet its vacuum step lies 0.26 ± 0.05 V from that of the stack with no layer, for an unknown cause. So the zero of these shifts is unsure by about that much, and those from the blank were mostly more negative than the measured ones.", "threshold_shift_of_all_cells_V": {"mean": -1.668, "standard_error": 0.107, "cells": 122, "mean_from_the_stack_with_no_layer": -1.406}, "r2SCAN": {"vacuum_step_hafnia_less_silica_eV": 1.304, "slab_gap_eV": 2.361, "highest_filled_state_shares": {"O": 0.95, "Si": 0.0, "Hf": 0.04, "Rb": 0.0, "Y": 0.0}, "lowest_empty_state_shares": {"O": 0.7, "Si": 0.28, "Hf": 0.0, "Rb": 0.01, "Y": 0.0}, "threshold_shift_V": -1.851, "largest_force_left_eV_per_angstrom": 0.067, "dopants": {"Rb": {"effective_coordination_number": 5.14, "oxygen_bond_angstrom": 2.942, "share_of_its_oxygens_on_Si": 0.32, "share_of_its_oxygens_on_Hf": 0.76}, "Y": {"effective_coordination_number": 4.47, "oxygen_bond_angstrom": 2.194, "share_of_its_oxygens_on_Si": 0.44, "share_of_its_oxygens_on_Hf": 0.67}}, "Si_O_Si_bridges": 44, "oxygens_on_one_Si": 7, "O_O_bonds": 0}, "structure_from_the_learned_potentials": {"cell_angstrom": [10.5, 10.5, 29.0], "elements": "O O Si Si O O O O O Si O O O Si Si Si O O Si O Si O O Si O Si O Si O O O O O O O Si Si O Si O Si Si Si O O O Si Si O Si O O O O Si O O Si O O O O O O Si O O O O O Si O Hf O O O O Hf Hf Hf O O O O O Hf O Hf O Hf O O O O Hf Hf O O Hf O O O Hf Hf Hf O O O O Hf O O Hf O O Hf Hf O O O O O O O O Hf O Hf O O O O Hf O O O Hf Hf O Hf O O Hf O O Rb O Y Rb O O O O Rb Rb Rb Rb Y", "tags": "01011100010100111110101100111011011000000010000101000001101110110101001122121222111121212111222212121112122211222112112212211112111212212221121211111111111111", "positions_angstrom": [[4.548, 9.423, 6.101], [9.838, 3.394, 9.322], [1.286, 8.733, 8.71], [0.309, 1.938, 9.734], [9.459, 10.451, 12.734], [3.696, 0.485, 10.301], [8.358, 1.677, 8.271], [8.595, 7.397, 7.564], [8.01, 4.345, 7.376], [4.851, 7.062, 9.911], [7.079, 8.586, 5.611], [9.722, 1.002, 10.41], [4.397, 6.359, 8.488], [4.321, 5.8, 6.991], [3.014, 9.6, 10.891], [7.47, 3.286, 12.618], [8.894, 8.254, 10.046], [0.444, 3.559, 15.92], [9.551, 4.634, 10.561], [0.946, 1.65, 8.253], [9.384, 7.213, 8.96], [2.76, 8.645, 8.022], [5.975, 1.317, 9.501], [4.617, 4.261, 11.426], [8.089, 6.135, 5.385], [7.242, 4.876, 6.032], [7.478, 7.593, 12.288], [4.407, 1.727, 9.549], [2.743, 9.751, 12.457], [6.336, 0.711, 5.129], [3.838, 8.204, 10.534], [4.434, 3.157, 10.283], [6.229, 2.314, 7.168], [3.099, 4.252, 12.066], [7.882, 3.289, 14.154], [0.662, 1.818, 6.642], [0.393, 9.435, 6.035], [3.767, 2.085, 8.103], [6.037, 2.273, 5.571], [2.039, 2.406, 6.066], [8.977, 3.139, 7.84], [6.831, 1.205, 8.169], [8.573, 0.527, 11.562], [0.237, 0.528, 5.736], [6.647, 10.227, 7.548], [4.456, 2.57, 5.43], [3.451, 2.866, 6.685], [7.497, 8.344, 10.918], [1.895, 8.942, 5.593], [1.561, 3.749, 11.876], [9.952, 2.892, 6.557], [6.951, 3.549, 5.059], [3.434, 4.455, 6.968], [9.718, 8.455, 5.442], [8.378, 7.651, 5.977], [4.878, 5.793, 10.966], [1.408, 2.495, 10.785], [3.227, 8.516, 6.448], [7.447, 9.995, 11.005], [0.515, 4.841, 11.202], [7.64, 1.816, 11.952], [3.613, 6.975, 6.121], [1.028, 3.351, 13.328], [6.298, 7.782, 9.877], [6.135, 9.835, 6.05], [9.04, 5.742, 9.556], [0.512, 7.299, 8.886], [8.447, 4.221, 11.631], [0.296, 9.447, 7.648], [5.799, 5.492, 6.425], [1.505, 4.124, 14.778], [1.552, 9.49, 10.108], [1.354, 0.143, 22.411], [5.189, 8.897, 21.932], [0.495, 8.686, 15.235], [10.486, 0.147, 23.884], [9.328, 3.59, 19.56], [9.191, 1.892, 23.512], [1.354, 7.143, 22.41], [9.191, 8.891, 23.514], [7.869, 2.135, 17.575], [0.322, 1.373, 17.694], [9.095, 9.126, 17.86], [4.398, 6.091, 18.142], [5.234, 7.146, 23.89], [6.074, 7.133, 18.047], [8.046, 0.142, 23.94], [4.172, 5.923, 20.14], [2.466, 1.893, 22.128], [8.125, 5.27, 19.843], [4.086, 4.039, 19.934], [6.103, 6.774, 20.156], [10.487, 7.146, 23.885], [8.046, 3.643, 23.938], [3.939, 8.891, 23.515], [6.603, 7.143, 22.416], [3.011, 2.018, 18.181], [10.439, 5.399, 21.927], [0.119, 9.857, 16.788], [7.714, 1.893, 22.128], [3.158, 0.343, 16.236], [1.309, 0.25, 20.322], [1.972, 1.918, 16.479], [1.354, 3.643, 22.411], [2.554, 9.097, 19.637], [8.046, 7.142, 23.941], [5.235, 0.145, 23.889], [7.715, 5.394, 22.127], [8.81, 0.029, 15.679], [3.552, 2.171, 20.12], [7.717, 8.892, 22.128], [5.235, 3.645, 23.89], [3.938, 5.392, 23.516], [5.878, 0.26, 16.434], [1.597, 3.214, 20.282], [3.939, 1.892, 23.517], [4.45, 0.262, 17.848], [6.863, 0.104, 20.408], [10.44, 8.897, 21.928], [5.188, 5.398, 21.933], [2.495, 7.13, 20.265], [10.486, 3.644, 23.883], [2.794, 3.644, 23.938], [6.769, 8.99, 18.536], [1.574, 5.675, 14.617], [7.364, 1.93, 19.472], [9.095, 0.625, 19.759], [6.604, 0.142, 22.417], [6.829, 3.738, 20.346], [8.777, 7.188, 20.069], [7.419, 5.642, 18.043], [2.794, 0.142, 23.939], [8.328, 9.193, 19.822], [10.439, 1.898, 21.926], [2.468, 8.893, 22.124], [3.815, 0.146, 19.913], [9.19, 5.393, 23.513], [6.602, 3.643, 22.416], [5.188, 1.898, 21.932], [0.134, 1.906, 19.691], [1.348, 8.979, 18.092], [2.793, 7.143, 23.938], [7.386, 9.544, 16.637], [2.466, 5.393, 22.126], [5.435, 1.8, 18.892], [2.856, 7.553, 16.123], [0.703, 0.91, 15.223], [9.106, 2.19, 15.844], [5.417, 3.746, 16.962], [6.581, 7.791, 16.136], [2.864, 3.29, 15.253], [4.091, 8.802, 18.252], [5.87, 3.806, 12.398], [9.253, 6.527, 14.362], [5.211, 7.36, 13.547], [4.738, 1.19, 14.009], [0.824, 5.563, 18.517], [0.81, 10.02, 13.634]]}, "structure_after_r2SCAN": {"cell_angstrom": [10.5, 10.5, 29.0], "elements": "O O Si Si O O O O O Si O O O Si Si Si O O Si O Si O O Si O Si O Si O O O O O O O Si Si O Si O Si Si Si O O O Si Si O Si O O O O Si O O Si O O O O O O Si O O O O O Si O Hf O O O O Hf Hf Hf O O O O O Hf O Hf O Hf O O O O Hf Hf O O Hf O O O Hf Hf Hf O O O O Hf O O Hf O O Hf Hf O O O O O O O O Hf O Hf O O O O Hf O O O Hf Hf O Hf O O Hf O O Rb O Y Rb O O O O Rb Rb Rb Rb Y", "tags": "01011100010100111110101100111011011000000010000101000001101110110101001122121222111121212111222212121112122211222112112212211112111212212221121211111111111111", "positions_angstrom": [[4.548, 9.423, 6.101], [9.848, 3.414, 9.285], [1.286, 8.733, 8.71], [0.324, 1.973, 9.728], [9.411, 10.315, 12.606], [3.685, 0.499, 10.286], [8.358, 1.677, 8.271], [8.595, 7.397, 7.564], [8.01, 4.345, 7.376], [4.861, 7.091, 9.894], [7.079, 8.586, 5.611], [9.738, 1.048, 10.396], [4.397, 6.359, 8.488], [4.321, 5.8, 6.991], [3.013, 9.61, 10.888], [7.464, 3.315, 12.561], [8.886, 8.24, 10.065], [0.292, 3.699, 15.782], [9.56, 4.664, 10.522], [0.946, 1.65, 8.253], [9.38, 7.219, 8.968], [2.76, 8.645, 8.022], [5.967, 1.352, 9.489], [4.609, 4.293, 11.386], [8.089, 6.135, 5.385], [7.242, 4.876, 6.032], [7.308, 7.707, 12.242], [4.399, 1.745, 9.554], [2.745, 9.758, 12.444], [6.336, 0.711, 5.129], [3.843, 8.227, 10.506], [4.409, 3.195, 10.237], [6.229, 2.314, 7.168], [3.096, 4.301, 12.022], [7.821, 3.408, 14.091], [0.662, 1.818, 6.642], [0.393, 9.435, 6.035], [3.767, 2.085, 8.103], [6.037, 2.273, 5.571], [2.039, 2.406, 6.066], [8.977, 3.139, 7.84], [6.831, 1.205, 8.169], [8.559, 0.529, 11.503], [0.237, 0.528, 5.736], [6.647, 10.227, 7.548], [4.456, 2.57, 5.43], [3.451, 2.866, 6.685], [7.441, 8.412, 10.859], [1.895, 8.942, 5.593], [1.554, 3.826, 11.82], [9.952, 2.892, 6.557], [6.951, 3.549, 5.059], [3.434, 4.455, 6.968], [9.718, 8.455, 5.442], [8.378, 7.651, 5.977], [4.896, 5.818, 10.928], [1.439, 2.563, 10.725], [3.227, 8.516, 6.448], [7.429, 10.063, 10.833], [0.54, 4.915, 11.09], [7.667, 1.831, 11.933], [3.613, 6.975, 6.121], [0.933, 3.401, 13.213], [6.296, 7.817, 9.772], [6.135, 9.835, 6.05], [9.019, 5.74, 9.503], [0.512, 7.299, 8.886], [8.453, 4.228, 11.563], [0.296, 9.447, 7.648], [5.799, 5.492, 6.425], [1.373, 4.227, 14.657], [1.555, 9.501, 10.093], [1.001, 0.27, 22.217], [4.836, 9.024, 21.738], [0.287, 8.748, 15.156], [10.132, 0.274, 23.69], [9.035, 3.695, 19.4], [8.838, 2.019, 23.318], [1.0, 7.27, 22.216], [8.838, 9.018, 23.32], [7.608, 2.206, 17.441], [0.05, 1.481, 17.498], [8.825, 9.215, 17.712], [4.177, 6.202, 17.923], [4.881, 7.273, 23.696], [5.869, 7.215, 17.901], [7.692, 0.269, 23.746], [3.882, 6.026, 19.918], [2.113, 2.02, 21.934], [7.861, 5.371, 19.711], [3.752, 4.149, 19.724], [5.81, 6.889, 19.975], [10.133, 7.273, 23.691], [7.692, 3.77, 23.744], [3.585, 9.018, 23.321], [6.249, 7.27, 22.222], [2.74, 2.08, 18.011], [10.085, 5.526, 21.733], [-0.152, 9.954, 16.684], [7.361, 2.02, 21.934], [2.915, 0.412, 16.043], [1.033, 0.394, 20.13], [1.755, 1.996, 16.313], [1.0, 3.77, 22.217], [2.296, 9.22, 19.508], [7.692, 7.269, 23.747], [4.881, 0.272, 23.695], [7.361, 5.521, 21.933], [8.568, 0.141, 15.543], [3.228, 2.278, 19.967], [7.363, 9.019, 21.934], [4.881, 3.772, 23.696], [3.585, 5.519, 23.322], [5.613, 0.364, 16.267], [1.279, 3.328, 20.083], [3.586, 2.019, 23.323], [4.198, 0.362, 17.706], [6.547, 0.218, 20.221], [10.086, 9.024, 21.734], [4.835, 5.525, 21.739], [2.221, 7.238, 20.064], [10.132, 3.771, 23.689], [2.44, 3.771, 23.744], [6.48, 9.112, 18.362], [1.461, 5.765, 14.393], [7.06, 2.043, 19.335], [8.804, 0.721, 19.586], [6.25, 0.269, 22.223], [6.516, 3.872, 20.153], [8.468, 7.308, 19.884], [7.189, 5.719, 17.882], [2.44, 0.27, 23.745], [8.023, 9.315, 19.686], [10.085, 2.025, 21.732], [2.114, 9.02, 21.93], [3.555, 0.272, 19.767], [8.837, 5.52, 23.319], [6.249, 3.77, 22.222], [4.834, 2.025, 21.738], [-0.177, 2.014, 19.514], [1.088, 9.1, 17.964], [2.44, 7.27, 23.744], [7.128, 9.666, 16.498], [2.113, 5.52, 21.932], [5.156, 1.922, 18.714], [2.632, 7.67, 16.034], [0.465, 1.003, 15.058], [8.932, 2.281, 15.794], [5.205, 3.825, 16.803], [6.375, 7.895, 15.975], [2.715, 3.378, 15.126], [3.802, 8.922, 18.116], [5.87, 3.812, 12.31], [9.06, 6.644, 14.415], [5.07, 7.306, 13.58], [4.565, 1.234, 13.911], [0.574, 5.628, 18.365], [0.75, 10.036, 13.596]]}, "run_times": ["melt and quench of 2 cells with the learned potential PET-MAD, 64 runs (158 atoms): 3,027 to 5,849 s each on 4 vCPUs (AMD EPYC).", "r²SCAN relaxation, 123 runs (158 atoms): 144 to 1,060 s each on 16 vCPUs (AMD EPYC, Intel Xeon).", "HSE06 single point, 4 runs (158 atoms): 428 to 952 s each on 16 vCPUs (AMD EPYC, Intel Xeon)."]}